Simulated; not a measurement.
{"formula": "MgAu3Zn", "space_group": "P2_1/m", "property": "plasma frequency and Fermi velocity", "method": {"name": "r²SCAN", "program": "The DFT code and BoltzTraP2 26.3.1", "known_error": "In our tests on 28 metals, its plasma frequencies missed the measured ones by 13% in the median and were mostly too high, most of all in the magnets Fe and FeSn, at 1.7 and 2.6 times the measured."}, "notes": ["BoltzTraP2 interpolated the bands from 4618 irreducible k-points. The sums over the Fermi surface are at 300 K, without spin–orbit coupling. The plasma frequency is Drude's, unscreened. All electrons are taken to have one mean free path λ, which isn't calculated. Correlations that make electrons heavier are left out."], "values": {"plasma_frequency_eV": 7.05, "rms_fermi_velocity_1e5_m_per_s": 11.6, "resistivity_times_mean_free_path_1e-16_ohm_m2": 11.8, "lowest_plasma_frequency_eV": 5.99, "highest_plasma_frequency_eV": 7.74, "resistivity_times_mean_free_path_along_best_axis_1e-16_ohm_m2": 9.92, "resistivity_times_mean_free_path_along_worst_axis_1e-16_ohm_m2": 16.2}, "structure": {"cell": {"a": 4.828, "b": 4.727, "c": 7.706, "beta": 108.25}, "sites": [["Mg", "2e", 0.1989, 0.25, 0.2986], ["Au", "2e", 0.6045, 0.25, 0.1109], ["Au", "2e", 0.7913, 0.25, 0.4985], ["Au", "2e", 0.9927, 0.25, 0.8869], ["Zn", "2e", 0.4048, 0.25, 0.7133]], "relaxed_in": "r²SCAN", "starting_structure": "a calculated one from the Alexandria database"}, "ground_state": {"method": "r²SCAN", "program": "dft", "energy_above_hull_meV_per_atom": 12, "magnetic_order": "none"}, "notes_on_the_results": {"notes": ["The plasma frequency is 7.74 eV along b, 7.29 at 2° from a and 5.99 at 2° from the normal to the ab plane, with a root mean square of 7.05. On their own k-mesh, these sums have 0.24 states per eV and atom at the Fermi level.", "The resistivity times λ is 9.92 × 10⁻¹⁶ Ω m² along b, 11.0 at 2° from a and 16.2 at 2° from the normal to the ab plane, with a harmonic mean of 11.8.", "The remaining notes are on the crystal's structure and ground state.", "The crystal's relaxation began in space group P-1 with 10 atoms in the primitive cell, and ended within 0.03 Å of the higher symmetry of space group P2_1/m."]}, "run_times": {"this_property": ["r²SCAN single point with band energies, 12 runs (10 atoms, 270 k-points): from 16 s (bands at 201 k-points) to 32 s (bands at 320 k-points) on 16 vCPUs (AMD EPYC), summing to 5.1 min.", "BoltzTraP2, band interpolation and Boltzmann transport, 3 runs (10 atoms, 6 bands): from 11 s (201 irreducible k-points) to 19 s (1,604 irreducible k-points) on 4 vCPUs (AMD EPYC), summing to 41 s.", "BoltzTraP2, band interpolation and Boltzmann transport (10 atoms, 6 bands, 4,618 irreducible k-points): 49 s on 32 vCPUs (Intel Xeon).", "Together these used 1.8 vCPU-hours."]}}